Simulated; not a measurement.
{"formula": "Sc2Zr5O13", "space_group": "R3", "property": "band gap", "method": {"name": "HSE06, without phonons or spin–orbit coupling, but for the values that name the coupling", "program": "dft"}, "notes": ["HSE06's band edges were sought on its k-mesh, at points where the ground state's bands lie at or near their edges, and where its own levels pointed to a narrower gap. So a place that symmetry doesn't fix is usually taken from those bands, and is only rough.", "Coordinates of k are in the reciprocal axes of the conventional cell."], "structure": {"cell": {"a": 9.57, "c": 17.37}, "sites": [["Sc", "3a", 0, 0, 0], ["Sc", "9b", 0.0394, 0.2648, 0.6652], ["Zr", "3a", 0, 0, 0.4978], ["Zr", "9b", 0.0356, 0.2266, 0.1703], ["Zr", "9b", 0.1041, 0.705, 0.9905], ["Zr", "9b", 0.1473, 0.7061, 0.4848], ["O", "3a", 0, 0, 0.1358], ["O", "3a", 0, 0, 0.8488], ["O", "9b", 0.0168, 0.8189, 0.4358], ["O", "9b", 0.0245, 0.1953, 0.2945], ["O", "9b", 0.0386, 0.2509, 0.791], ["O", "9b", 0.0728, 0.2387, 0.045], ["O", "9b", 0.1173, 0.7013, 0.8643], ["O", "9b", 0.1468, 0.4659, 0.2189], ["O", "9b", 0.1572, 0.6925, 0.3604], ["O", "9b", 0.1671, 0.7324, 0.6123]], "relaxed_in": "r²SCAN", "starting_structure": "a calculated one from the Materials Project"}, "values": {"band_gap_eV": 5.45, "gap_type": "indirect", "valence_top_at": "zone-boundary point k = (0, 0, 1.5)", "conduction_bottom_at": "zone-boundary point k = (0.5, 0, 0.5)", "least_direct_gap_eV": 5.56, "least_direct_gap_at": "near k = (0.5, −0.09, 0.21)", "band_gap_with_spin_orbit_eV": 5.45}, "ground_state": {"method": "r²SCAN", "program": "dft", "energy_above_hull_meV_per_atom": 38, "band_gap_eV": 4.31, "magnetic_order": "none"}, "notes_on_the_results": {"notes": ["Spin–orbit coupling doesn't change the gap in r²SCAN on this structure, and so is taken not to change HSE06's."], "on_the_method": {"known_error": "In our tests on crystals other than halides to which it gave 4 to 6 eV, HSE06 missed 14 measured band gaps by 0.4 eV on average, nearly always too narrow, and 28 edges of absorption by as much, either way."}}, "run_times": {"this_property": ["HSE06 single point with band energies (40 atoms, 3×3×3 k-mesh, bands at 4 k-points): 69 s on 16 vCPUs (AMD EPYC).", "r²SCAN+SOC single point with band energies (40 atoms, 3×3×3 k-mesh, with a search for the band edges over many further k-points): 2.1 min on 16 vCPUs (AMD EPYC).", "Together these used 52 vCPU-minutes.", "Of these, the runs added for a study of the band edges with spin–orbit coupling (methods run: r²SCAN+SOC) used 33 vCPU-minutes.", "A calculation may also rest on runs that weren't added for it."]}}